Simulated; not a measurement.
{"formula": "Ca4LaPd5", "space_group": "P4/mmm", "property": "plasma frequency and Fermi velocity", "method": {"name": "r²SCAN", "program": "The DFT code and BoltzTraP2 26.3.1", "known_error": "In our tests on 28 metals, its plasma frequencies missed the measured ones by 13% in the median and were mostly too high, most of all in the magnets Fe and FeSn, at 1.7 and 2.6 times the measured."}, "notes": ["BoltzTraP2 interpolated the bands from 1520 irreducible k-points. The sums over the Fermi surface are at 300 K, without spin–orbit coupling. The plasma frequency is Drude's, unscreened. All electrons are taken to have one mean free path λ, which isn't calculated. Correlations that make electrons heavier are left out."], "structure": {"cell": {"a": 3.548, "c": 17.659}, "sites": [["Ca", "2g", 0, 0, 0.207], ["Ca", "2g", 0, 0, 0.4024], ["La", "1a", 0, 0, 0], ["Pd", "1d", 0.5, 0.5, 0.5], ["Pd", "2h", 0.5, 0.5, 0.1032], ["Pd", "2h", 0.5, 0.5, 0.3042]], "relaxed_in": "r²SCAN", "starting_structure": "a calculated one from the Alexandria database"}, "values": {"plasma_frequency_eV": 4.29, "rms_fermi_velocity_1e5_m_per_s": 7.18, "resistivity_times_mean_free_path_1e-16_ohm_m2": 21.1, "lowest_plasma_frequency_eV": 4.06, "highest_plasma_frequency_eV": 4.4, "resistivity_times_mean_free_path_along_best_axis_1e-16_ohm_m2": 19.7, "resistivity_times_mean_free_path_along_worst_axis_1e-16_ohm_m2": 24.3}, "ground_state": {"method": "r²SCAN", "program": "dft", "energy_above_hull_meV_per_atom": 25, "magnetic_order": "none"}, "notes_on_the_results": {"notes": ["The plasma frequency is 4.40 eV in the ab plane and 4.06 along c, with a root mean square of 4.29. On their own k-mesh, these sums have 0.30 states per eV and atom at the Fermi level.", "The resistivity times λ is 19.7 × 10⁻¹⁶ Ω m² in the ab plane and 24.3 along c, with a harmonic mean of 21.1."]}, "run_times": {"this_property": ["r²SCAN single point with band energies (10 atoms, 256 k-points, bands at 45 k-points): 19 s on 4 vCPUs (AMD EPYC).", "r²SCAN single point with band energies, 9 runs (10 atoms, 256 k-points): from 14 s (bands at 112 k-points) to 29 s (bands at 760 k-points) on 16 vCPUs, summing to 2.8 min.", "BoltzTraP2, band interpolation and Boltzmann transport, 5 runs (10 atoms): from 9 s (8 bands, 255 irreducible k-points) to 25 s (8 bands, 1,520 irreducible k-points) on 4 vCPUs (Intel Xeon), summing to 68 s.", "Together these used 51 vCPU-minutes."]}}